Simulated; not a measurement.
{"material": "amorphous SiO₂/largely crystalline HfO₂ with an oxide layer of 50% Gd and 50% Y", "family": "dipole layers between amorphous silica and largely crystalline hafnia", "design": {"dopant": "Y", "codopant": "Gd", "share": 50}, "added_cations_1e14_per_cm2": {"Gd": 3.63, "Y": 3.63}, "method": "Learned potentials made this structure. NEP89 quenched the two films, and PET-MAD relaxed them, and then, with every mass set to 25 u, melted the middle of the stack at 5000 K, held it at 3200 K for 4.5 ps, cooled it to 1400 K in 9 ps and then to 100 K, and relaxed it. r²SCAN in VASP at 420 eV (PAW, Γ point, dipole correction) then relaxed it for up to 12 steps, towards 0.12 eV/Å. Atoms tagged 0 stayed where the potentials put them, and those tagged 2 moved as one body. A threshold shift is the vacuum step of a blank, which is the same stack with a layer of HfO₂, less this stack's. The learned potential is poor for open 4f shells, so it melted Y in place of Gd, and only the DFT relaxation tells the two apart. There Gd is trivalent, with its 4f electrons held in the core, so their levels are left out of the gap. Our DFT code has no PAW file of Eu, Gd or Yb with 4f in the core, so VASP calculated these cells. The undoped ones are our DFT code's.", "check_against_measurements": "This method missed its check: for six elements, differences between mean shifts were 0.32 V off, where 0.25 was allowed and predicting no change gives 0.44. That supports a large change's direction, and not its size. The other quantities are unchecked. Measured with Gd alone, in other stacks: about −0.35 V from a cap of unknown dose, though +0.11 V without the gate's silicon overlayer (Caraveo-Frescas et al., Applied Physics Letters, 2012). Measured with Y alone, in other stacks: −0.14 V for 0.1 nm of its oxide, and −0.22 V for 0.7 nm (Zheng et al., IEEE Transactions on Electron Devices, 2022).", "limits": "There is no silicon channel, gate metal or fixed charge, and the layer was put at the interface by hand. The potentials have no explicit long-range electrostatics. PET-MAD's energies favour large dipoles more than r²SCAN's do, so it probably exaggerates differences between layers. The slab's free faces can set its gap. The melt's height is fixed by an assumed volume for each oxide, which the added thickness mostly repeats.", "note": "This is one small glass. Its step scatters from glass to glass by 0.6 to 1.2 V, depending on the layer, so only the mean of many is a prediction. A state's shares are of its weight inside VASP's PAW spheres, and another division would give other shares.", "zero_of_the_shifts": "The blank only adds HfO₂ to HfO₂, which should shift nothing, yet its vacuum step lies 0.26 ± 0.05 V from that of the stack with no layer, for an unknown cause. So the zero of these shifts is unsure by about that much, and those from the blank were mostly more negative than the measured ones.", "threshold_shift_of_all_cells_V": {"mean": -0.5, "standard_error": 0.072, "cells": 128, "mean_from_the_stack_with_no_layer": -0.236}, "r2SCAN": {"vacuum_step_hafnia_less_silica_eV": -0.676, "slab_gap_eV": 4.37, "highest_filled_state_shares": {"O": 0.95, "Si": 0.0, "Hf": 0.05, "Gd": 0.0, "Y": 0.0}, "lowest_empty_state_shares": {"O": 0.13, "Si": 0.0, "Hf": 0.85, "Gd": 0.01, "Y": 0.0}, "threshold_shift_V": -0.6, "largest_force_left_eV_per_angstrom": 0.098, "dopants": {"Gd": {"effective_coordination_number": 5.22, "oxygen_bond_angstrom": 2.269, "share_of_its_oxygens_on_Si": 0.56, "share_of_its_oxygens_on_Hf": 0.72}, "Y": {"effective_coordination_number": 4.86, "oxygen_bond_angstrom": 2.252, "share_of_its_oxygens_on_Si": 0.71, "share_of_its_oxygens_on_Hf": 0.29}}, "Si_O_Si_bridges": 39, "oxygens_on_one_Si": 18, "O_O_bonds": 0}, "structure_from_the_learned_potentials": {"cell_angstrom": [10.5, 10.5, 29.0], "elements": "O O O O O O Si O Si Si Si O O O O O Si Si Si O O O O O O Si Si Si O O O Si O O O O Si O O O O Si O O O O Si Si O O Si Si O O Si O O O O O Si Si Si Si O O O Si O O O Si O O Hf O O Hf Hf Hf O O O Hf O O O O Hf O O O Hf O O Hf O O O O Hf O Hf O O Hf O O O O O O Hf Hf Hf O Hf Hf O O O Hf Hf O Hf O O O Hf O Hf O O O O O O O O Hf Hf O O Hf O Gd Gd O O Y O Y O O Y O Gd O O O O Y Gd O", "tags": "01000110010010111010110110011101111010000110111101110000110000011010101022221112112112212212212122211122122221112211111112221112121121212122221111111111111111111111", "positions_angstrom": [[2.609, 7.785, 8.092], [1.739, 5.015, 14.119], [5.663, 5.964, 8.309], [4.306, 8.141, 6.144], [8.296, 1.01, 5.98], [4.55, 1.436, 15.051], [10.454, 2.398, 11.39], [8.242, 5.737, 7.304], [5.286, 4.387, 8.243], [8.216, 7.541, 13.35], [10.488, 8.053, 6.258], [6.395, 3.799, 7.233], [4.065, 3.716, 13.864], [2.153, 3.563, 5.524], [5.058, 3.72, 9.709], [1.392, 9.778, 9.04], [3.343, 5.017, 14.456], [8.825, 5.439, 5.817], [1.26, 8.147, 8.919], [3.838, 4.085, 7.581], [3.944, 1.538, 8.818], [9.312, 7.768, 14.521], [0.274, 1.742, 5.813], [9.032, 2.028, 11.982], [5.918, 1.427, 12.775], [6.728, 1.001, 6.31], [0.624, 3.317, 6.058], [6.012, 1.59, 14.405], [7.868, 6.713, 9.553], [9.685, 9.9, 10.435], [6.477, 1.127, 7.938], [5.25, 0.565, 8.833], [4.278, 6.267, 13.936], [5.664, 0.351, 10.387], [3.899, 10.3, 12.474], [6.797, 8.0, 7.328], [0.945, 4.164, 9.155], [1.538, 8.068, 5.74], [9.853, 0.628, 8.008], [2.889, 5.972, 6.068], [6.051, 10.086, 5.887], [6.534, 9.313, 15.16], [0.632, 1.479, 10.206], [4.785, 4.361, 5.164], [3.824, 2.058, 11.352], [2.342, 3.556, 9.728], [3.724, 2.766, 9.869], [0.116, 0.223, 9.368], [9.567, 6.902, 5.52], [10.323, 3.786, 10.398], [4.891, 0.812, 11.715], [10.343, 8.862, 11.486], [9.976, 4.324, 5.488], [4.895, 9.647, 8.208], [7.15, 6.618, 8.121], [6.222, 2.207, 5.327], [4.93, 9.161, 15.396], [0.767, 5.733, 9.254], [7.487, 4.775, 5.054], [0.604, 3.731, 7.612], [3.409, 4.463, 6.047], [5.507, 8.925, 6.89], [6.265, 3.812, 5.613], [0.338, 4.604, 14.865], [1.794, 4.931, 18.291], [0.049, 7.833, 7.909], [0.967, 2.422, 12.662], [2.859, 7.511, 6.508], [9.088, 7.88, 11.954], [9.984, 9.557, 5.909], [0.404, 3.242, 15.817], [9.77, 0.587, 6.401], [8.9, 3.624, 21.932], [1.908, 8.875, 21.938], [7.151, 10.288, 22.417], [3.651, 1.229, 23.946], [0.289, 2.58, 19.214], [1.856, 6.333, 19.87], [2.037, 1.348, 19.521], [5.402, 2.376, 23.52], [9.035, 5.41, 18.267], [2.732, 7.473, 18.552], [3.656, 8.92, 23.897], [0.027, 9.376, 18.652], [5.364, 5.193, 18.45], [1.904, 6.153, 22.129], [7.154, 6.479, 23.941], [7.285, 8.778, 16.482], [7.152, 5.038, 22.415], [1.903, 3.625, 21.934], [0.104, 5.278, 20.345], [5.406, 3.622, 21.933], [3.652, 10.288, 22.42], [7.199, 5.778, 20.331], [8.902, 8.873, 21.935], [6.991, 4.052, 17.814], [0.154, 6.479, 23.943], [5.401, 0.901, 22.131], [7.153, 1.23, 23.941], [3.404, 5.058, 16.11], [10.483, 3.947, 17.732], [3.85, 2.783, 19.624], [8.902, 2.376, 23.516], [3.654, 3.671, 23.891], [7.591, 6.106, 13.026], [1.905, 7.624, 23.521], [1.903, 0.903, 22.13], [0.152, 1.231, 23.944], [3.655, 6.477, 23.942], [2.251, 10.472, 14.913], [5.777, 8.165, 19.029], [2.674, 2.14, 17.554], [0.153, 10.29, 22.419], [3.653, 5.038, 22.415], [9.073, 6.558, 19.962], [8.73, 2.868, 17.74], [5.359, 1.456, 19.931], [3.762, 3.83, 17.852], [0.096, 5.652, 16.136], [3.642, 0.32, 20.321], [2.038, 7.823, 14.86], [5.404, 7.625, 23.517], [1.903, 2.376, 23.519], [0.152, 8.921, 23.894], [5.379, 6.51, 19.907], [3.64, 5.596, 20.396], [7.147, 0.157, 20.249], [8.903, 0.9, 22.129], [0.485, 9.322, 14.836], [5.401, 8.873, 21.932], [7.01, 9.55, 18.466], [7.026, 2.699, 19.56], [5.404, 6.15, 22.126], [8.896, 0.145, 18.28], [7.15, 8.922, 23.891], [1.779, 10.341, 18.213], [7.153, 3.672, 23.893], [0.166, 0.258, 20.238], [0.15, 3.672, 23.89], [0.153, 5.04, 22.416], [8.904, 7.625, 23.52], [8.904, 6.152, 22.129], [8.58, 8.073, 18.674], [8.883, 1.684, 19.531], [9.878, 0.357, 14.952], [9.194, 2.19, 14.134], [8.765, 7.013, 16.601], [9.637, 4.397, 13.865], [6.989, 2.874, 14.561], [2.794, 1.718, 13.575], [6.95, 0.366, 14.942], [3.664, 8.488, 13.78], [5.464, 3.082, 17.101], [0.719, 7.812, 10.504], [3.6, 0.282, 16.715], [0.198, 8.444, 16.807], [1.983, 6.79, 16.707], [0.312, 7.757, 19.829], [6.92, 8.486, 13.782], [7.222, 5.366, 16.2], [0.683, 9.32, 12.743], [9.526, 6.012, 10.572], [6.288, 4.934, 14.294], [5.469, 0.393, 18.172]]}, "structure_after_r2SCAN": {"cell_angstrom": [10.5, 10.5, 29.0], "elements": "O O O O O O Si O Si Si Si O O O O O Si Si Si O O O O O O Si Si Si O O O Si O O O O Si O O O O Si O O O O Si Si O O Si Si O O Si O O O O O Si Si Si Si O O O Si O O O Si O O Hf O O Hf Hf Hf O O O Hf O O O O Hf O O O Hf O O Hf O O O O Hf O Hf O O Hf O O O O O O Hf Hf Hf O Hf Hf O O O Hf Hf O Hf O O O Hf O Hf O O O O O O O O Hf Hf O O Hf O Gd Gd O O Y O Y O O Y O Gd O O O O Y Gd O", "tags": "01000110010010111010110110011101111010000110111101110000110000011010101022221112112112212212212122211122122221112211111112221112121121212122221111111111111111111111", "positions_angstrom": [[2.609, 7.785, 8.092], [1.909, 5.239, 14.026], [5.663, 5.964, 8.309], [4.306, 8.141, 6.144], [8.296, 1.01, 5.98], [4.693, 1.626, 14.999], [10.535, 2.472, 11.355], [8.242, 5.737, 7.304], [5.286, 4.387, 8.243], [8.358, 7.716, 13.308], [10.488, 8.053, 6.258], [6.395, 3.799, 7.233], [4.159, 3.836, 13.71], [2.153, 3.563, 5.524], [5.08, 3.723, 9.701], [1.421, 9.815, 8.983], [3.511, 5.156, 14.329], [8.825, 5.439, 5.817], [1.268, 8.175, 8.906], [3.838, 4.085, 7.581], [3.942, 1.552, 8.803], [9.484, 7.965, 14.442], [0.274, 1.742, 5.813], [9.136, 2.074, 11.985], [6.022, 1.577, 12.7], [6.728, 1.001, 6.31], [0.624, 3.317, 6.058], [6.137, 1.779, 14.323], [7.868, 6.721, 9.558], [9.739, 9.989, 10.403], [6.477, 1.127, 7.938], [5.246, 0.573, 8.826], [4.456, 6.407, 13.83], [5.701, 0.403, 10.366], [4.01, 10.409, 12.475], [6.797, 8.0, 7.328], [0.963, 4.217, 9.136], [1.538, 8.068, 5.74], [9.853, 0.628, 8.008], [2.889, 5.972, 6.068], [6.051, 10.086, 5.887], [6.707, 9.518, 15.105], [0.7, 1.559, 10.151], [4.785, 4.361, 5.164], [3.86, 2.116, 11.329], [2.368, 3.616, 9.698], [3.726, 2.793, 9.847], [0.173, 0.289, 9.34], [9.567, 6.902, 5.52], [10.352, 3.851, 10.376], [4.973, 0.92, 11.696], [10.43, 8.979, 11.452], [9.976, 4.324, 5.488], [4.895, 9.647, 8.208], [7.15, 6.618, 8.121], [6.222, 2.207, 5.327], [5.11, 9.338, 15.36], [0.798, 5.791, 9.245], [7.487, 4.775, 5.054], [0.604, 3.731, 7.612], [3.409, 4.463, 6.047], [5.507, 8.925, 6.89], [6.265, 3.812, 5.613], [0.514, 4.798, 14.762], [2.053, 5.131, 18.18], [0.049, 7.833, 7.909], [1.082, 2.557, 12.59], [2.859, 7.511, 6.508], [9.171, 8.017, 11.896], [9.984, 9.557, 5.909], [0.632, 3.432, 15.703], [9.77, 0.587, 6.401], [9.174, 3.828, 21.788], [2.181, 9.079, 21.794], [7.424, 10.493, 22.273], [3.924, 1.433, 23.802], [0.54, 2.782, 19.112], [2.135, 6.542, 19.749], [2.294, 1.552, 19.428], [5.676, 2.58, 23.376], [9.33, 5.625, 18.194], [3.042, 7.658, 18.434], [3.93, 9.124, 23.753], [0.268, 9.593, 18.542], [5.595, 5.384, 18.361], [2.177, 6.357, 21.985], [7.427, 6.684, 23.797], [7.502, 9.008, 16.406], [7.426, 5.243, 22.271], [2.177, 3.829, 21.79], [0.386, 5.507, 20.23], [5.679, 3.826, 21.789], [3.925, 10.492, 22.276], [7.469, 5.975, 20.182], [9.176, 9.077, 21.791], [7.232, 4.255, 17.777], [0.427, 6.683, 23.799], [5.674, 1.106, 21.987], [7.426, 1.434, 23.797], [3.648, 5.178, 15.98], [10.733, 4.145, 17.635], [4.12, 2.981, 19.524], [9.175, 2.58, 23.372], [3.927, 3.875, 23.747], [7.745, 6.274, 12.996], [2.178, 7.828, 23.377], [2.176, 1.107, 21.986], [0.425, 1.435, 23.8], [3.928, 6.682, 23.798], [2.408, 10.648, 14.903], [6.09, 8.35, 18.918], [2.913, 2.342, 17.491], [0.426, 10.494, 22.275], [3.926, 5.243, 22.271], [9.355, 6.78, 19.862], [8.987, 3.1, 17.647], [5.62, 1.654, 19.819], [4.019, 4.02, 17.762], [0.3, 5.829, 16.046], [3.908, 0.526, 20.192], [2.226, 8.016, 14.709], [5.677, 7.829, 23.373], [2.176, 2.58, 23.375], [0.425, 9.125, 23.75], [5.644, 6.714, 19.796], [3.907, 5.799, 20.274], [7.41, 0.366, 20.136], [9.176, 1.104, 21.985], [0.678, 9.502, 14.758], [5.674, 9.077, 21.788], [7.271, 9.774, 18.37], [7.29, 2.889, 19.461], [5.677, 6.355, 21.982], [9.152, 0.372, 18.164], [7.424, 9.126, 23.747], [2.021, 10.54, 18.133], [7.426, 3.877, 23.749], [0.414, 0.461, 20.123], [0.423, 3.876, 23.746], [0.426, 5.244, 22.272], [9.177, 7.829, 23.376], [9.177, 6.356, 21.985], [8.842, 8.318, 18.61], [9.15, 1.887, 19.422], [10.073, 0.523, 14.936], [9.328, 2.352, 14.144], [8.98, 7.22, 16.54], [9.809, 4.599, 13.761], [7.114, 3.058, 14.467], [2.882, 1.873, 13.57], [7.106, 0.569, 14.851], [3.9, 8.603, 13.701], [5.729, 3.29, 17.027], [0.768, 7.884, 10.49], [3.8, 0.438, 16.662], [0.443, 8.644, 16.709], [2.228, 6.968, 16.581], [0.592, 7.957, 19.673], [7.07, 8.671, 13.733], [7.462, 5.548, 16.166], [0.777, 9.494, 12.675], [9.552, 6.083, 10.595], [6.441, 5.12, 14.288], [5.729, 0.591, 18.071]]}, "run_times": ["melt and quench of 2 cells with the learned potential PET-MAD, 64 runs (164 atoms): 1,919 to 4,267 s each on 4 vCPUs (AMD EPYC, Intel Xeon).", "r²SCAN relaxation in VASP, 128 runs (164 atoms): 941 to 3,904 s each on 16 vCPUs (AMD EPYC, Intel Xeon).", "HSE06 single point in VASP, 4 runs (164 atoms): 1,253 to 2,311 s each on 16 vCPUs (AMD EPYC, Intel Xeon)."]}